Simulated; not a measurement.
{"formula": "HfMnRh2", "space_group": "P4/mmm", "property": "plasma frequency and Fermi velocity", "method": {"name": "r²SCAN", "program": "The DFT code and BoltzTraP2 26.3.1", "known_error": "In our tests on 28 metals, its plasma frequencies missed the measured ones by 13% in the median and were mostly too high, most of all in the magnets Fe and FeSn, at 1.7 and 2.6 times the measured."}, "notes": ["BoltzTraP2 interpolated the bands from 294 irreducible k-points. The sums over the Fermi surface are at 300 K, without spin–orbit coupling. The plasma frequency is Drude's, unscreened. All electrons are taken to have one mean free path λ, which isn't calculated. Correlations that make electrons heavier are left out.", "These are the figures of the magnetic order that is given, and can change much with that order.", "The remaining notes are on the crystal's structure and ground state.", "r²SCAN can give a metal moments that are too large, or that the real one lacks, and can choose the wrong order."], "values": {"plasma_frequency_eV": 3.97, "rms_fermi_velocity_1e5_m_per_s": 6.1, "resistivity_times_mean_free_path_1e-16_ohm_m2": 20.7, "lowest_plasma_frequency_eV": 3.36, "highest_plasma_frequency_eV": 4.96, "resistivity_times_mean_free_path_along_best_axis_1e-16_ohm_m2": 12.5, "resistivity_times_mean_free_path_along_worst_axis_1e-16_ohm_m2": 30.9, "spin_polarisation_of_current_percent": -37}, "structure": {"cell": {"a": 4.306, "c": 3.359}, "sites": [["Hf", "1a", 0, 0, 0], ["Mn", "1c", 0.5, 0.5, 0], ["Rh", "2e", 0, 0.5, 0.5]], "relaxed_in": "r²SCAN", "starting_structure": "a calculated one from the Open Quantum Materials Database"}, "ground_state": {"method": "r²SCAN", "program": "dft", "energy_above_hull_meV_per_atom": 0, "magnetic_order": "ferromagnetic"}, "notes_on_the_results": {"notes": ["The plasma frequency is 3.36 eV in the ab plane and 4.96 along c, with a root mean square of 3.97.", "The resistivity times λ is 30.9 × 10⁻¹⁶ Ω m² in the ab plane and 12.5 along c, with a harmonic mean of 20.7.", "The mean plasma frequency is 2.23 eV for the majority spin and 3.28 eV for the minority spin, which add in squares. In these sums the two spins have 0.06 and 0.20 states per eV and atom, with root-mean-square velocities of 7.31 and 5.71 × 10⁵ m/s. With one relaxation time, the current's spin polarisation is 37%, in favour of the minority spin."]}, "run_times": {"this_property": ["r²SCAN single point with band energies, 3 runs (4 atoms, 3,328 k-points, spin-polarised): from 15 s (bands at 320 k-points) to 20 s (bands at 120 k-points) on 16 vCPUs (AMD EPYC), summing to 53 s.", "BoltzTraP2, band interpolation and Boltzmann transport, 2 runs (4 atoms, 11 bands): 16 s (120 irreducible k-points) and 18 s (294 irreducible k-points) on 4 vCPUs (Intel Xeon).", "Together these used 16 vCPU-minutes."]}}